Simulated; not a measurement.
{"formula": "Ba4Nb2O9", "space_group": "P6_3/m", "property": "point defect", "of": {"defect": "interstitial H"}, "method": {"name": "r²SCAN supercell at one k-point, searched from several starting structures in PBEsol, corrected for its size, and set against HSE06's band edges", "program": "VASP 6.6.1, with our DFT code for the band edges and the permittivity, and pydefect 0.10.1 for the correction", "known_error": "This sort of defect wasn't checked systematically, but donors' levels deeper than 0.1 eV were 0.4 eV from measured ones on average, and anion vacancies' 0.6 eV; formation energies were 0.5 eV off for Schottky and Frenkel pairs, nearly all in halides, and a like calculation of neutral oxygen vacancies was 0.8 eV off."}, "notes": ["Charges from +1 to −1 were calculated, in a supercell of 90 atoms whose images lie 10.5 Å apart. There, at one mean-value k-point, away from Γ, VASP relaxed twelve defect structures with PBEsol, and then, with r²SCAN, the best at each charge that the defect held. A relaxation stops, often at its first step in the second functional, once it is predicted to gain under 4 meV more in the first or 8 meV in the second, and that gain is counted. One that runs out of steps may have up to 50 meV left. The size correction (after Kumagai and Oba) uses a static permittivity of 13 to 21 by axis.", "Only its likeliest places were calculated, so a lower one may have been missed. Only the nearest neighbours are listed, so longer bonds may be left out.", "The remaining notes are on the crystal's structure and ground state.", "In a wide-gap oxide of Ti, V, Nb, Ta, Mo or W, the gap in r²SCAN is typically 0 to 15% below the measured edge of absorption, by our tests."], "caution": "Some of these results are doubtful; see the notes after them.", "values": {"stable_charges": null, "transition_levels": null, "formation_energy_with_fermi_level_at_valence_band_top_eV": null, "formation_energy_with_fermi_level_in_mid_gap_eV": null}, "structure": {"cell": {"a": 6.089, "c": 16.547}, "sites": [["Ba", "2a", 0, 0, 0.25], ["Ba", "2b", 0, 0, 0], ["Ba", "4f", "1/3", "2/3", 0.1351], ["Nb", "4f", "1/3", "2/3", 0.6591], ["O", "6h", 0.4733, 0.0431, 0.25], ["O", "12i", 0.1101, 0.3553, 0.6088]], "relaxed_in": "r²SCAN", "starting_structure": "a calculated one from the Materials Project"}, "ground_state": {"method": "r²SCAN", "program": "our DFT code", "energy_above_hull_meV_per_atom": 0, "magnetic_order": "none"}, "notes_on_the_results": {"notes": ["The band edges are HSE06's, by our DFT code, 5.2 eV apart. Aligned by the mean electrostatic potential, HSE06's valence-band top lies 0.73 eV below r²SCAN's, and its conduction-band bottom 0.36 eV above r²SCAN's, whose gap is 4.07 eV with the supercell's settings. Unless it is said below, a deep level stays put while those edges move, so its depth changes by that edge's shift.", "The defect's levels aren't settled, since at a charge of 0 a run didn't finish or didn't settle.", "The study goes on without counting those runs of the defect, so none of the numbers below is settled. As the Fermi level rises through the gap, the defect's charge goes from +1 to −1. (+1/−1) lies 3.36 eV above the valence-band top and 1.80 eV below the conduction-band bottom. It takes more than one electron at once (negative U), and there the charge 0 lies 0.56 eV higher. A missing state could only deepen the donor and acceptor levels.", "At a charge of +1, it has 1 O at 0.98 Å, and one O atom has moved 0.7 Å towards it. At a charge of −1, it has 4 O at 2.69 to 2.91 Å and 4 Ba at 2.72 to 2.79 Å.", "Formation energy, not settled: 0.72 eV with the Fermi level in mid-gap (−1.86 eV at the valence-band top and −0.30 eV at the conduction-band bottom), under the conditions of growth that favour the defect most, with a chemical potential, counted from the element at 0 K, of −0.71 eV for H, in equilibrium with H₂ gas at 1000 K and 1 bar. Steam and other gaseous compounds are counted only as solids at 0 K, so in a crystal that hydrogen reduces easily the true energy is higher. Where the energy is below zero, the defect would form until it had moved the Fermi level. From H₂ gas at 1000 K and 1 bar, whatever else that would form, H⁺ costs −1.86 eV with the Fermi level at the valence-band top.", "At a charge of 0 at least one starting structure didn't settle, or rearranged the whole cell, and is left out."]}, "run_times": {"this_property": ["Our DFT code, r²SCAN single point (30 atoms, 32 k-points): 15 s on 4 vCPUs (AMD EPYC).", "Our DFT code, HSE06 single point with band energies (30 atoms, 18 k-points, bands at 1 k-point): 1.8 min on 16 vCPUs (AMD EPYC).", "Our DFT code, r²SCAN single point with band energies (30 atoms, 50 k-points, bands at 4 k-points): 17 s on 4 vCPUs (AMD EPYC).", "Our DFT code, r²SCAN DFPT Γ-point phonons, permittivity and Born charges with their ground state (30 atoms, 32 k-points, further k-points of its own for the field's response): 1.8 min on 16 vCPUs (AMD EPYC).", "pydefect, finite-size charge corrections, 12 runs: 3 s each on 4 vCPUs (AMD EPYC), summing to 36 s.", "Its runs, timed or not, include those on the perfect crystal, and any on an element, but not those behind its hull of competing phases."]}}